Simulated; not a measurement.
{"formula": "C3H5N3O2", "space_group": "Pna2_1", "property": "orbital make-up of the electronic states", "method": {"name": "r²SCAN+rVV10, with Löwdin's projections of the states", "program": "our DFT code", "known_error": "In our tests on 61 crystals, our DFT code and VASP agreed within 0.05 eV on a centre and 1 point on a share nine times in ten, but another choice of orbitals often changes a share by 10 to 60% of itself, and typically moves a centre by 0.1 eV, or by 0.3 for an early metal's d and 0.7 for a metal's p."}, "notes": ["Our DFT code projects the states on free atoms' orbitals, made orthogonal by Löwdin's method, and our own script averages over energy, so counts and shares are approximate.", "A shell's centre is the mean energy of the middle 80% of its filled states, over all its element's atoms, and its marks are the means around their 10% and 90% points. Its count includes its share of the bonds, so a formally empty shell has one too.", "Energies are from the valence-band top, and states are counted down to −12 eV. A shell may have gaps between its marks, so its centre is a mean and needn't be a level. Weight in a distant band can pull a mark far out, and the centre too.", "The shares of the highest filled and the lowest empty state are means over any states that are degenerate with them. Those within 0.3 eV can differ, since a flatter band nearby can outweigh that state.", "The rest of the states lies in shells that aren't named, such as most elements' outer s, or in no orbital, as between the atoms.", "The remaining notes are on the crystal's structure and ground state.", "In a crystal of molecules, the gap in r²SCAN+rVV10 was typically 35 to 45% narrower than by G₀W₀ in our tests."], "caution": "Some of these results are doubtful; see the notes after them.", "structure": {"cell": {"a": 18.895, "b": 6.703, "c": 3.646}, "sites": [["C", "4a", 0.096, 0.0594, 0], ["C", "4a", 0.1193, 0.583, 0.4339], ["C", "4a", 0.1859, 0.8998, 0.2848], ["H", "4a", 0.0204, 0.854, 0.2058], ["H", "4a", 0.074, 0.5726, 0.6179], ["H", "4a", 0.1117, 0.4813, 0.2036], ["H", "4a", 0.1673, 0.5423, 0.5817], ["H", "4a", 0.2009, 0.1805, 1.0248], ["O", "4a", 0.0616, 0.189, 0.8361], ["O", "4a", 0.2455, 0.866, 0.4082], ["N", "4a", 0.0722, 0.8778, 0.1142], ["N", "4a", 0.127, 0.7859, 0.3084], ["N", "4a", 0.1658, 0.069, 0.0966]], "relaxed_in": "r²SCAN+rVV10", "starting_structure": "a measured one from the Crystallography Open Database"}, "values": {"filled_shells": {"C 2p": {"electrons_per_atom": 2.2, "centre_eV": -6.16, "lower_mark_eV": -9.8, "upper_mark_eV": -4.0}, "H 1s": {"electrons_per_atom": 0.6, "centre_eV": -6.59, "lower_mark_eV": -10.6, "upper_mark_eV": -3.5}, "O 2p": {"electrons_per_atom": 4.7, "centre_eV": -3.6, "lower_mark_eV": -7.2, "upper_mark_eV": -1.2}, "N 2p": {"electrons_per_atom": 3.5, "centre_eV": -6.06, "lower_mark_eV": -11.0, "upper_mark_eV": -0.9}}, "shares_within_0.3_eV_of_the_valence_band_top_percent": {"N 2p": 57, "O 2p": 30, "C 2p": 7, "H 1s": 5, "the rest": 2}, "shares_within_0.3_eV_of_the_conduction_band_bottom_percent": {"C 2p": 46, "N 2p": 21, "O 2p": 18, "H 1s": 5, "the rest": 10}, "shares_of_the_highest_filled_state_percent": {"N 2p": 59, "O 2p": 29, "C 2p": 5, "H 1s": 4, "the rest": 2}, "shares_of_the_lowest_empty_state_percent": {"C 2p": 45, "N 2p": 22, "O 2p": 17, "H 1s": 5, "the rest": 12}}, "ground_state": {"method": "r²SCAN+rVV10", "program": "our DFT code", "energy_above_hull_meV_per_atom": 161, "magnetic_order": "none"}, "notes_on_the_results": {"notes": ["What a shell has below the lowest energy that is counted, as in the 2s bands of N, O and F, is left out, so its count can be short. That limit may run through a band here, so the marks and centres of H 1s and N 2p may depend on it.", "The remaining notes are on the crystal's structure and ground state.", "Its volume ends 8% smaller and its cell's c ends 6% shorter than in the measured structure from which it began. The calculation leaves out thermal and zero-point expansion.", "Another structure of this formula, a measured one (COD 4508921) in space group P-1, made of separate C₃H₃O₄ and C₃H₇N₆ groups, lies 101 meV per atom below the crystal."]}, "run_times": {"this_property": ["Our DFT code, r²SCAN+rVV10 single point with density of states (52 atoms, 84 k-points, 405-point k-mesh for the density of states): 2.4 min on 16 vCPUs (Intel Xeon)."]}}